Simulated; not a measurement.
{"formula": "Sr2Pd12Ge7", "space_group": "P-6", "property": "plasma frequency and Fermi velocity", "method": {"name": "r²SCAN", "program": "The DFT code and BoltzTraP2 26.3.1", "known_error": "In our tests on 28 metals, its plasma frequencies missed the measured ones by 13% in the median and were mostly too high, most of all in the magnets Fe and FeSn, at 1.7 and 2.6 times the measured."}, "notes": ["BoltzTraP2 interpolated the bands from 493 irreducible k-points. The sums over the Fermi surface are at 300 K, without spin–orbit coupling. The plasma frequency is Drude's, unscreened. All electrons are taken to have one mean free path λ, which isn't calculated. Correlations that make electrons heavier are left out."], "values": {"plasma_frequency_eV": 2.65, "rms_fermi_velocity_1e5_m_per_s": 3.02, "resistivity_times_mean_free_path_1e-16_ohm_m2": 24.1, "lowest_plasma_frequency_eV": 2.35, "highest_plasma_frequency_eV": 3.16, "resistivity_times_mean_free_path_along_best_axis_1e-16_ohm_m2": 17.9, "resistivity_times_mean_free_path_along_worst_axis_1e-16_ohm_m2": 29.2}, "structure": {"cell": {"a": 10.243, "c": 3.927}, "sites": [["Sr", "1a", 0, 0, 0], ["Sr", "1d", "1/3", "2/3", 0.5], ["Pd", "3j", 0.1055, 0.3917, 0], ["Pd", "3j", 0.3946, 0.214, 0], ["Pd", "3k", 0.0474, 0.7664, 0.5], ["Pd", "3k", 0.5358, 0.104, 0.5], ["Ge", "1e", "2/3", "1/3", 0], ["Ge", "3j", 0.0681, 0.6171, 0], ["Ge", "3k", 0.2641, 0.0412, 0.5]], "relaxed_in": "r²SCAN", "starting_structure": "a calculated one from the Alexandria database"}, "ground_state": {"method": "r²SCAN", "program": "dft", "energy_above_hull_meV_per_atom": 8, "magnetic_order": "none"}, "notes_on_the_results": {"notes": ["The plasma frequency is 2.35 eV in the ab plane and 3.16 along c, with a root mean square of 2.65. On their own k-mesh, these sums have 0.50 states per eV and atom at the Fermi level.", "The resistivity times λ is 29.2 × 10⁻¹⁶ Ω m² in the ab plane and 17.9 along c, with a harmonic mean of 24.1."]}, "run_times": {"this_property": ["r²SCAN single point with band energies, 7 runs (21 atoms, 160 k-points): from 29 s (bands at 35 k-points) to 3.0 min (bands at 320 k-points) on 16 vCPUs, summing to 12 min.", "BoltzTraP2, band interpolation and Boltzmann transport, 4 runs (21 atoms, 7 bands): from 2 s (35 irreducible k-points) to 5 s (493 irreducible k-points) on 4 vCPUs, summing to 11 s.", "Together these used 3.2 vCPU-hours."]}}